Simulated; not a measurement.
{"property": "core-level binding energies and their shifts (XPS)", "surface": "Mo(110), with half a layer of O in threefold hollows (2×1)", "species": "CF3COOH (trifluoroacetic acid), adsorbed whole. 1 of its O is bonded to 2 Mo of the surface. It donates 1 hydrogen bond.", "structure_from": "r²SCAN+rVV10 in our DFT code relaxed it, after a search with a learned potential. It's the lowest structure found in which the adsorbate stays whole, but the search also met a lower product of a reaction. In that functional it lies at -1.19 eV from the clean slab and the free adsorbate.", "series": ["Core levels after adsorption of the carboxylic acids, RCOOH, on Mo(110), with half a layer of O in threefold hollows (2×1), changing the group R", "Core levels after adsorption of CF3COOH on metals with adsorbed O, changing the metal, with its usual cover of O", "Core levels after adsorption of CF3COOH on the metals, nitrides and oxides that meet in selective deposition, changing the surface"], "slab": "The slab was cut from the bulk crystal, with 4 atomic layers. The lowest 2 are held at the bulk's places. Here its cell has 64 Mo, 10 O, 2 C, 3 F and H in all, on 1.12 nm², which makes 0.89 of the added species per nm². The pattern of O is borrowed from W(110).", "definition": "A binding energy is the energy that takes one electron out of that atom's core shell, with the other electrons relaxed and the nuclei held, as in the main line of an X-ray photoelectron spectrum (XPS). It counts from the Fermi level. For a shift from a gas, the clean face's work function is added. A shift is this line less the other, so that a positive one is a higher binding energy. Its initial-state part is the change in the depth of the shell's Kohn–Sham level without a hole, and its final-state part is the rest, which is negative where the hole is better screened. Satellites, multiplets and vibrations are left out.", "method": "Plane-wave PAW DFT in VASP 6.6.1, in r²SCAN, RPBE and PBEsol, all on that one structure, with a cutoff of 450 eV, real-space projectors, Gaussian smearing of 0.15 eV, a Γ-centred 3×3 mesh, and the Coulomb kernel cut off across the vacuum. The PAW files are Mo_sv, O, C, F and H. Each energy is the difference of two self-consistent total energies, with and without the hole (ΔSCF). The hole is spherical and has no spin, and the rest of the core is frozen. The runs have no spin. The electron goes to the Fermi level. Our own classical correction, for a charge and its mirror image with the calculated dipole, takes out the repulsion of the hole's periodic images. Charges are Bader's, from critic2, and count the hole's own. They're only a rough guide to a shift, since a hole makes its atom's basin swell, and the border between two atoms of one element moves easily. So a species' gain of Bader electrons overstates what the hole draws from the slab, most of all where its atom is bonded to the surface. A bond here is a distance within about 0.4 Å of the sum of two covalent radii.", "scale": "The calculation gives only differences, so each functional is made to match one measured line of each element, which no shift depends on: O 1s at 539.9 eV in H2O gas (as given by Ozaki et al., 2016); F 1s at 694.31 eV in HF gas (as given by Beach, 1985); C 1s at 290.84 eV in CH4 gas (as given by Wang and Chong, 2025); Mo 3d5/2 at 227.9 eV from the Fermi level in molybdenum (as given by the X-Ray Data Booklet).", "known_errors": "Our lab check was on faces of metals, clean and with atoms or small molecules. r²SCAN missed 19 measured shifts of the substrate's own top atoms by 0.07 eV on average, or 20% of their mean size (RPBE by 0.06 eV and PBEsol by 0.06 eV), and by 0.1 at most, and had the right sign in 15 of the 15 of 0.2 eV or more. It missed 34 binding energies by 0.20 eV on average, or 0.05% (RPBE by 0.26 eV and PBEsol by 0.27 eV), and by 0.7 at most. In a change of those from one species or surface to another it missed by 0.29 eV, or 23% of the changes' mean size. That met our own marks. It had no case like this one, with such a species on this sort of substrate, so these values' errors may be larger. On the molecules by which we chose the PAW files, r²SCAN's shifts differed on average from those of all-electron PySCF, whose whole core relaxes, by 0.03 eV for O (2%; 8 molecules; 0.05 eV in the final-state part alone), 0.03 eV for F (3%; 8 molecules; 0.01 eV in the final-state part alone), 0.05 eV for C (1%; 10 molecules; 0.03 eV in the final-state part alone) and 0.17 eV for Mo (3%; 4 molecules; 0.04 eV in the final-state part alone). In tests on Al, Cu or Ru, a line moved by 0.02 eV on average and 0.07 at most with the holes twice as far apart, at the same coverage (6 holes, in PBEsol); by 0.01 eV on average and 0.02 at most with a finer k-mesh (6 holes, in PBEsol); by 0.04 eV on average and 0.14 at most with a cutoff of 600 eV and exact projectors (6 holes, in r²SCAN). At the top of a tall species the holes' distance moved one by 0.11 eV. No thicker slab of a metal was tested. No shift of a surface species from a free molecule was checked against measurements, and such a one also has the error of the face's vacuum level. The lines are for this coverage, and include the field of the species in the other cells. In three PBEsol tests outside metals, a quarter of the coverage moved a line by 0.14 to 0.37 eV, or 14 to 27% of the species' change to the vacuum level. A line also depends on its structure: bonds 0.02 Å shorter moved one molecule's Hf 4f by 0.22 eV.", "substrate": {"about": "Its own lines are of a hole in a supercell of 64 atoms of the bulk crystal, at the slab's calculated lattice. The scales' crystals have lattices of their own, so even a pure metal's line can differ a little from the one that sets its scale.", "binding_energy_eV": {"Mo 3d5/2": {"r²SCAN": 227.9, "RPBE": 227.9, "PBEsol": 227.9}}, "clean_face's_work_function_eV": {"r²SCAN": 5.09, "RPBE": 4.9, "PBEsol": 5.16}, "work_function_with_the_species_in_r²SCAN_eV": 4.91}, "lines": [{"line": "O 1s", "atom": "O1", "which_is": "O in CF3COOH, bonded to C, and to 2 Mo of the surface", "atoms_like_it_with_itself": 1, "bond_lengths_ang": {"C": [1.25], "surface Mo": [2.26, 2.28]}, "height_over_the_clean_face's_outermost_heavy_atom_ang": 0.7, "binding_energy_eV": {"r²SCAN": 532.93, "RPBE": 532.78, "PBEsol": 532.95}, "shifts": [{"from": "free CF3COOH's O bonded to C", "eV": {"r²SCAN": -1.44, "RPBE": -1.6, "PBEsol": -1.38}, "initial-state_part_in_r²SCAN_eV": 2.06, "final-state_part_in_r²SCAN_eV": -3.5}], "in_r²SCAN": {"bader_charge_without_and_with_the_hole_e": [-1.25, -0.78], "species'_gain_of_bader_electrons_with_the_hole": 0.68, "correction_for_the_hole's_images_already_included_eV": 0.0}}, {"line": "F 1s", "atom": "F2", "which_is": "F in CF3COOH, bonded to C", "atoms_like_it_with_itself": 3, "bond_lengths_ang": {"C": [1.33]}, "height_over_the_clean_face's_outermost_heavy_atom_ang": 2.8, "binding_energy_eV": {"r²SCAN": 688.27, "RPBE": 688.16, "PBEsol": 688.15}, "shifts": [{"from": "free CF3COOH's F bonded to C", "eV": {"r²SCAN": -1.21, "RPBE": -1.29, "PBEsol": -1.23}, "initial-state_part_in_r²SCAN_eV": 0.62, "final-state_part_in_r²SCAN_eV": -1.83}], "in_r²SCAN": {"bader_charge_without_and_with_the_hole_e": [-0.66, 0.05], "species'_gain_of_bader_electrons_with_the_hole": 0.55, "correction_for_the_hole's_images_already_included_eV": -0.15}}, {"line": "C 1s", "atom": "C3", "which_is": "C in CF3COOH, bonded to 2 O and C", "atoms_like_it_with_itself": 1, "bond_lengths_ang": {"O": [1.25, 1.27], "C": [1.54]}, "height_over_the_clean_face's_outermost_heavy_atom_ang": 1.9, "binding_energy_eV": {"r²SCAN": 287.58, "RPBE": 287.36, "PBEsol": 287.51}, "shifts": [{"from": "free CF3COOH's C bonded to 2 O and C", "eV": {"r²SCAN": -3.72, "RPBE": -3.75, "PBEsol": -3.58}, "initial-state_part_in_r²SCAN_eV": 1.28, "final-state_part_in_r²SCAN_eV": -5.0}], "in_r²SCAN": {"bader_charge_without_and_with_the_hole_e": [1.69, 0.44], "species'_gain_of_bader_electrons_with_the_hole": 1.07, "correction_for_the_hole's_images_already_included_eV": 0.0}}, {"line": "O 1s", "atom": "O4", "which_is": "O in CF3COOH, bonded to H and C", "atoms_like_it_with_itself": 1, "bond_lengths_ang": {"H": [1.09], "C": [1.27]}, "hydrogen_bonds": ["donated to O, 1.38 Å from the H"], "height_over_the_clean_face's_outermost_heavy_atom_ang": 2.3, "binding_energy_eV": {"r²SCAN": 533.16, "RPBE": 533.05, "PBEsol": 533.1}, "shifts": [{"from": "free CF3COOH's O bonded to H and C", "eV": {"r²SCAN": -3.11, "RPBE": -3.21, "PBEsol": -3.07}, "initial-state_part_in_r²SCAN_eV": 0.44, "final-state_part_in_r²SCAN_eV": -3.55}], "in_r²SCAN": {"bader_charge_without_and_with_the_hole_e": [-1.19, -0.73], "species'_gain_of_bader_electrons_with_the_hole": 0.75, "correction_for_the_hole's_images_already_included_eV": -0.01}}, {"line": "C 1s", "atom": "C5", "which_is": "C in CF3COOH, bonded to 3 F and C", "atoms_like_it_with_itself": 1, "bond_lengths_ang": {"F": [1.33, 1.33, 1.34], "C": [1.54]}, "height_over_the_clean_face's_outermost_heavy_atom_ang": 3.0, "binding_energy_eV": {"r²SCAN": 292.36, "RPBE": 292.04, "PBEsol": 292.06}, "shifts": [{"from": "free CF3COOH's C bonded to 3 F and C", "eV": {"r²SCAN": -1.67, "RPBE": -1.78, "PBEsol": -1.7}, "initial-state_part_in_r²SCAN_eV": 0.74, "final-state_part_in_r²SCAN_eV": -2.41}], "in_r²SCAN": {"bader_charge_without_and_with_the_hole_e": [1.95, 0.85], "species'_gain_of_bader_electrons_with_the_hole": 0.75, "correction_for_the_hole's_images_already_included_eV": -0.08}}, {"line": "Mo 3d5/2", "atom": "Mo6", "which_is": "surface Mo bonded to O and 10 Mo, and to O of the species", "atoms_like_it_with_itself": 1, "bond_lengths_ang": {"O": [2.04], "Mo": "2.61 to 3.17", "species O": [2.28]}, "height_over_the_clean_face's_outermost_heavy_atom_ang": -1.1, "binding_energy_eV": {"r²SCAN": 228.23, "RPBE": 228.18, "PBEsol": 228.19}, "shifts": [{"from": "the substrate's own line", "eV": {"r²SCAN": 0.34, "RPBE": 0.28, "PBEsol": 0.29}, "initial-state_part_in_r²SCAN_eV": 0.48, "final-state_part_in_r²SCAN_eV": -0.14}], "in_r²SCAN": {"bader_charge_without_and_with_the_hole_e": [0.55, 0.11], "correction_for_the_hole's_images_already_included_eV": 0.0}}, {"line": "Mo 3d5/2", "atom": "Mo7", "which_is": "surface Mo bonded to 2 O and 10 Mo, and to O of the species", "atoms_like_it_with_itself": 1, "bond_lengths_ang": {"O": [2.07, 2.09], "Mo": "2.61 to 3.18", "species O": [2.26]}, "height_over_the_clean_face's_outermost_heavy_atom_ang": -1.1, "binding_energy_eV": {"r²SCAN": 228.38, "RPBE": 228.34, "PBEsol": 228.35}, "shifts": [{"from": "the substrate's own line", "eV": {"r²SCAN": 0.49, "RPBE": 0.45, "PBEsol": 0.45}, "initial-state_part_in_r²SCAN_eV": 0.55, "final-state_part_in_r²SCAN_eV": -0.06}], "in_r²SCAN": {"bader_charge_without_and_with_the_hole_e": [0.71, 0.25], "correction_for_the_hole's_images_already_included_eV": 0.0}}], "agreement_of_the_functionals": {"shifts_whose_sign_they_agree_on": 7, "shifts_whose_sign_they_disagree_on": 0, "their_mean_span": "0.12 eV, or 7% of the shifts' mean size"}, "clean_face's_top_atoms'_binding_energies_in_r²SCAN_eV": ["O bonded to 3 Mo, 0.0 Å deep: 530.12", "Mo bonded to 2 O and 10 Mo, 1.1 Å deep: 228.29", "Mo bonded to O and 10 Mo, 1.2 Å deep: 228.05", "Mo bonded to 14 Mo, 3.4 Å deep: 228.01"], "structure": {"about": "In Å, with z along the outward normal. The atoms with lines are numbered, and the rest of the species and the slab's nearest atoms follow.", "cell_ang": [[10.891, 0.0, 0.0], [-3.63, 10.268, 0.0], [0.0, 0.0, 23.0]], "atoms": ["O1 0.00 0.00 0.00", "F2 1.63 -0.66 2.01", "C3 -0.37 0.25 1.17", "O4 -1.55 0.56 1.51", "C5 0.71 0.26 2.27", "Mo6 1.31 -0.17 -1.86", "Mo7 -1.30 -0.19 -1.83", "F 1.29 1.47 2.27", "F 0.18 0.03 3.46", "H -2.18 0.62 0.63", "O -2.73 0.71 -0.63", "O 2.75 0.72 -0.71", "O -1.85 -1.89 -0.74", "Mo 2.19 -2.67 -1.92", "Mo -2.23 2.35 -1.87", "Mo 2.30 1.09 -4.06", "Mo 0.46 -1.46 -4.11", "Mo -0.43 1.09 -4.10", "Mo -2.25 -1.48 -4.08", "Mo -0.42 -2.80 -1.87", "Mo 0.38 2.50 -1.95", "Mo 4.15 -0.22 -1.85", "Mo -4.16 -0.10 -1.92", "O 3.62 -1.85 -0.73", "Mo 3.23 2.33 -1.86", "Mo -3.14 1.09 -4.06", "Mo -3.25 -2.68 -1.93", "Mo 3.19 -1.46 -4.06", "O -3.65 3.29 -0.73", "O 1.80 3.28 -0.74"]}, "run_times": ["the ground state of a slab in VASP, in PBEsol and then RPBE and then r²SCAN (80 atoms): 2,590 s on 16 vCPUs (AMD EPYC).", "a core hole of a slab in VASP, in PBEsol and then RPBE and then r²SCAN, 7 runs (80 atoms): 2,200 to 4,947 s each on 16 vCPUs (AMD EPYC, Intel Xeon)."]}